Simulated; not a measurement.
{"material": "amorphous Hf₄₈Y₂₆Al₂₀Zr₆ oxide", "nominal_atomic_percent": {"Al": 7.22, "Hf": 17.33, "O": 63.9, "Y": 9.39, "Zr": 2.17}, "how_its_cells_were_made": "The learned potential PET-MAD-S 1.6 cooled 6 melts of about 98 atoms (starting temperature 4200 to 4500 K) at 93 to 99 K/ps, with its pressure corrected to DFT's, to 45% of their starting temperature, and then to 300 K in a few ps. VASP, in r²SCAN+rVV10 without spin, then relaxed each glass's atoms and volume at 0 K. Springs kept the hot anions from pairing. So fast a quench leaves more disorder than a real glass has, and the composition may really crystallise or unmix.", "cell": "Number 1 of 6. One cell's values scatter about the glass's.", "atoms_in_the_cell": {"Al": 7, "Hf": 17, "O": 62, "Y": 9, "Zr": 2}, "structure": {"method": "A learned potential's quench, last relaxed in r²SCAN+rVV10 by our DFT code.", "cubic_cell_side_angstrom": 10.744, "positions_angstrom": {"Al": [[1.84, 10.2, 8.66], [5.16, 5.58, 4.79], [8.84, 4.49, 9.81], [1.57, 0.31, 5.96], [1.76, 2.67, 7.75], [6.01, 6.44, 10.3], [10.35, 1.61, 8.83]], "Hf": [[8.17, 5.93, 1.69], [7.57, 1.03, 9.25], [3.16, 8.21, 4.87], [10.29, 3.12, 5.34], [8.74, 6.1, 5.53], [0.81, 4.71, 10.35], [6.94, 0.05, 1.71], [7.29, 3.06, 3.8], [9.3, 9.59, 6.88], [2.93, 2.05, 10.72], [9.84, 0.28, 3.68], [1.64, 5.45, 5.32], [5.01, 8.23, 2.24], [2.16, 0.12, 2.9], [5.22, 9.47, 9.89], [2.1, 7.61, 0.2], [4.77, 1.16, 7.76]], "O": [[7.51, 5.52, 10.44], [4.93, 1.07, 5.7], [9.52, 4.57, 0.87], [10.19, 3.16, 9.73], [7.63, 3.28, 9.24], [8.34, 3.86, 5.5], [6.11, 10.47, 8.4], [0.07, 2.54, 7.29], [0.41, 1.25, 5.06], [6.98, 4.2, 2.26], [6.41, 9.28, 3.18], [5.01, 5.13, 9.72], [1.29, 3.1, 0.88], [4.05, 7.9, 0.25], [5.18, 10.01, 1.07], [7.31, 1.75, 0.62], [8.87, 10.4, 2.03], [4.87, 8.6, 5.92], [2.67, 1.41, 6.85], [1.92, 6.22, 9.39], [9.14, 7.56, 1.25], [1.53, 5.88, 1.2], [6.63, 1.25, 3.39], [10.55, 5.16, 6.16], [9.23, 2.39, 3.55], [3.48, 4.7, 4.42], [2.65, 10.16, 4.97], [7.72, 5.98, 7.35], [9.61, 0.77, 10.28], [4.96, 5.77, 6.61], [0.83, 10.01, 7.16], [1.38, 1.15, 9.13], [0.85, 8.72, 1.23], [3.95, 3.3, 1.16], [7.32, 9.98, 10.49], [5.71, 3.77, 4.92], [1.3, 8.74, 9.44], [2.92, 1.94, 3.69], [7.45, 8.89, 6.57], [3.25, 9.01, 2.89], [8.61, 10.68, 5.21], [3.6, 10.24, 8.78], [6.8, 6.39, 4.96], [9.16, 6.07, 3.52], [4.76, 1.84, 9.78], [6.72, 1.78, 7.48], [9.51, 8.64, 8.62], [2.28, 3.92, 6.55], [6.24, 6.87, 1.29], [2.81, 0.48, 1.07], [10.11, 5.64, 9.23], [9.88, 7.75, 6.01], [5.86, 7.7, 9.05], [2.32, 6.93, 6.56], [0.8, 4.0, 4.06], [0.47, 1.0, 2.31], [2.24, 3.58, 9.2], [9.08, 0.64, 7.93], [1.72, 6.9, 3.98], [0.41, 9.57, 3.83], [4.51, 6.97, 3.79], [4.54, 3.2, 7.4]], "Y": [[9.88, 2.27, 1.15], [0.29, 7.17, 7.97], [6.66, 3.92, 7.22], [6.39, 10.29, 5.13], [2.41, 4.07, 2.51], [5.95, 3.49, 0.24], [10.73, 7.65, 2.9], [3.51, 5.19, 8.15], [9.65, 9.3, 0.0]], "Zr": [[6.22, 7.4, 6.98], [3.81, 2.75, 5.33]]}}, "density": {"method": "The volume that VASP's r²SCAN+rVV10 gave after the learned potential's quench.", "known_error": "It was 4% from the measured density (root mean square) in 45 oxide glasses and dense films.", "g_per_cm3": 6.96}, "thermal_conductivity": {"method": "Calculated by the harmonic theory of Allen and Feldman, in r²SCAN+rVV10 without spin, by our plane-wave PAW DFT code. That relaxed the cell's atoms again at its volume, to 0.003 eV/Å, and found its force constants by perturbation theory, at 500 eV and Γ. They were interpolated to 4×4×4 wavevectors, with the long-ranged forces of the Born charges. A mode's diffusivity sums its couplings to the others by the heat flux, and we gave that sum's delta function a Gaussian's standard deviation of 1.2 meV, which is four spacings of the lower half of the modes. The modes have Bose–Einstein statistics, and the structure is frozen at every temperature. Anharmonicity, the long free paths of sound waves, any electrons' heat and a film's interfaces are left out.", "known_error": "It usually reads low, and it failed its check on films. For about 55 bulk oxide glasses at room temperature, it gave a median 0.8 of the measured value, and 0.65 to 1.1 for eight in ten. About a quarter of those were measured as diffusivities, which we multiplied by our own heat capacities. For 19 oxide and nitride films the median was 0.8 too, but that range was 0.5 to 1.6, and it predicted the changes between one laboratory's films no better than assuming none. In–Zn and In–Ga–Zn oxides read 0.45 to 0.75, and no oxide of Hf or Zr could be checked. Other temperatures are nearly unchecked, and the cold values can be much lower still, as Si₃N₄'s was at 100 K.", "at_300_k_w_per_m_k": 0.826, "along_x_y_and_z_at_300_k_w_per_m_k": [0.816, 0.831, 0.832], "by_temperature_w_per_m_k": {"100 K": 0.391, "150 K": 0.55, "200 K": 0.673, "250 K": 0.762, "300 K": 0.826, "400 K": 0.907, "500 K": 0.952, "600 K": 0.98}}, "dielectric_response": {"method": "Perturbation theory in r²SCAN+rVV10 by our DFT code, on a shifted 2×2×2 mesh, with the ions' part from the harmonic modes at Γ. One soft mode can dominate that part in a cell.", "known_error": "These weren't themselves checked against measurements. In 356 oxide cells both constants were a median 2% above those of a method in VASP, whose static constant erred by about 25% against measured oxides. That one was 1.6 to 1.8 times too high for five of nine films with much La or Zr, and only 0.4 to 0.6 of the four highest measured constants, those of Nb₂O₅, SrTa₂O₆, LaLuO₃ and a bismuth borate.", "electronic_dielectric_constant": 3.9, "static_dielectric_constant": 14.8, "mean_born_charges_e": {"Al": 2.96, "Hf": 4.71, "O": -2.35, "Y": 3.85, "Zr": 4.96}}, "run_times": ["r²SCAN+rVV10 relaxation, perturbation theory with a field and Allen–Feldman sums in our DFT code (97 atoms): 667 s on 16 vCPUs (AMD EPYC)."]}